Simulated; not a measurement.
{"formula": "Ba2Rh5Sn4", "space_group": "Fmmm", "property": "plasma frequency and Fermi velocity", "method": {"name": "r²SCAN", "program": "The DFT code and BoltzTraP2 26.3.1", "known_error": "In our tests on 28 metals, its plasma frequencies missed the measured ones by 13% in the median and were mostly too high, most of all in the magnets Fe and FeSn, at 1.7 and 2.6 times the measured."}, "notes": ["BoltzTraP2 interpolated the bands from 965 irreducible k-points. The sums over the Fermi surface are at 300 K, without spin–orbit coupling. The plasma frequency is Drude's, unscreened. All electrons are taken to have one mean free path λ, which isn't calculated. Correlations that make electrons heavier are left out."], "values": {"plasma_frequency_eV": 2.96, "rms_fermi_velocity_1e5_m_per_s": 3.9, "resistivity_times_mean_free_path_1e-16_ohm_m2": 24.2, "lowest_plasma_frequency_eV": 1.71, "highest_plasma_frequency_eV": 4.37, "resistivity_times_mean_free_path_along_best_axis_1e-16_ohm_m2": 12.0, "resistivity_times_mean_free_path_along_worst_axis_1e-16_ohm_m2": 58.6}, "structure": {"cell": {"a": 6.123, "b": 10.71, "c": 15.429}, "sites": [["Ba", "8i", 0, 0, 0.3734], ["Rh", "4a", 0, 0, 0], ["Rh", "8e", 0.25, 0.25, 0], ["Rh", "8f", 0.25, 0.25, 0.25], ["Sn", "16m", 0, 0.1636, 0.1276]], "relaxed_in": "r²SCAN", "starting_structure": "a calculated one from the Alexandria database"}, "ground_state": {"method": "r²SCAN", "program": "dft", "energy_above_hull_meV_per_atom": 22, "magnetic_order": "none"}, "notes_on_the_results": {"notes": ["The plasma frequency is 4.37 eV along c, 2.08 along a and 1.71 along b, with a root mean square of 2.96. On their own k-mesh, these sums have 0.51 states per eV and atom at the Fermi level.", "The resistivity times λ is 12.0 × 10⁻¹⁶ Ω m² along c, 42.9 along a and 58.6 along b, with a harmonic mean of 24.2."]}, "run_times": {"this_property": ["r²SCAN single point with band energies, 7 runs (11 atoms, 240 k-points): from 11 s (bands at 70 k-points) to 36 s (bands at 965 k-points) on 16 vCPUs (AMD EPYC), summing to 2.9 min.", "BoltzTraP2, band interpolation and Boltzmann transport, 4 runs (11 atoms, 6 bands): from 4 s (70 irreducible k-points) to 11 s (965 irreducible k-points) on 4 vCPUs (AMD EPYC), summing to 26 s.", "Together these used 48 vCPU-minutes."]}}